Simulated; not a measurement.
{"material": "amorphous La₄₇Al₂₈Hf₂₅ oxynitride with 44% N", "nominal_atomic_percent": {"Al": 12.01, "Hf": 10.72, "La": 20.15, "N": 25.13, "O": 31.99}, "how_its_cells_were_made": "The learned potential PET-MAD-S 1.6 cooled 6 melts of about 98 atoms (starting temperature 4200 to 4500 K) at 92 to 99 K/ps, with its pressure corrected to DFT's, to 45% of their starting temperature, and then to 300 K in a few ps. VASP, in r²SCAN+rVV10 without spin, then relaxed each glass's atoms and volume at 0 K. Springs kept the hot anions from pairing. So fast a quench leaves more disorder than a real glass has, and the composition may really crystallise or unmix.", "cell": "Number 4 of 6. One cell's values scatter about the glass's.", "atoms_in_the_cell": {"Al": 12, "Hf": 10, "La": 21, "N": 25, "O": 32}, "structure": {"method": "A learned potential's quench, last relaxed in r²SCAN+rVV10 by our DFT code.", "cubic_cell_side_angstrom": 11.594, "positions_angstrom": {"Al": [[0.17, 3.51, 2.27], [9.52, 8.92, 11.34], [3.14, 3.76, 9.21], [5.37, 9.18, 7.52], [4.12, 4.31, 4.02], [6.91, 9.82, 5.01], [10.63, 1.34, 6.95], [1.38, 4.68, 5.07], [5.58, 1.01, 3.72], [6.99, 1.36, 0.67], [3.91, 10.79, 5.35], [8.39, 8.72, 7.92]], "Hf": [[2.55, 2.24, 6.85], [4.92, 6.72, 8.97], [8.57, 3.86, 1.05], [0.18, 4.26, 8.48], [11.16, 5.81, 11.5], [8.51, 1.15, 3.76], [10.31, 0.29, 1.09], [1.63, 10.68, 6.88], [7.36, 10.26, 2.23], [6.87, 4.26, 3.58]], "La": [[7.42, 0.34, 7.1], [11.27, 10.5, 9.38], [1.22, 8.45, 2.74], [10.23, 10.3, 5.21], [1.36, 2.13, 11.19], [3.56, 7.67, 5.25], [5.69, 3.65, 6.64], [4.2, 2.57, 1.43], [3.76, 10.58, 1.76], [3.96, 0.54, 9.28], [6.06, 3.43, 10.04], [7.49, 6.85, 5.77], [5.55, 7.11, 1.9], [11.29, 7.25, 6.21], [1.35, 1.12, 3.85], [9.05, 1.97, 9.8], [2.9, 5.55, 0.16], [9.97, 3.9, 5.39], [8.44, 6.22, 9.62], [6.43, 9.37, 10.51], [9.31, 7.06, 2.63]], "N": [[3.47, 0.4, 6.7], [8.2, 9.65, 6.36], [9.49, 1.3, 5.47], [11.52, 9.53, 7.15], [6.15, 0.45, 2.02], [5.27, 9.55, 5.73], [7.51, 5.55, 2.17], [0.3, 3.54, 4.07], [0.69, 0.87, 6.26], [8.37, 4.11, 10.64], [9.57, 7.17, 0.1], [6.92, 0.11, 4.64], [10.52, 4.56, 1.4], [9.31, 11.14, 2.81], [1.64, 2.79, 8.68], [8.81, 1.65, 0.74], [7.34, 8.66, 3.57], [6.65, 8.07, 8.35], [5.19, 7.1, 10.95], [4.23, 2.73, 8.12], [2.97, 3.67, 5.32], [3.76, 3.37, 10.91], [0.4, 4.98, 6.65], [5.38, 2.84, 3.89], [2.38, 9.7, 5.22]], "O": [[11.51, 1.66, 1.92], [7.24, 2.39, 8.03], [5.58, 10.6, 8.59], [1.48, 10.77, 2.47], [1.84, 3.37, 1.57], [4.12, 4.91, 2.31], [11.0, 0.92, 10.72], [7.6, 4.49, 5.45], [1.02, 6.85, 0.81], [3.98, 0.21, 3.83], [3.99, 8.06, 7.73], [9.12, 7.16, 7.45], [6.2, 5.26, 8.35], [1.93, 10.93, 8.93], [3.58, 8.21, 2.74], [5.29, 5.6, 4.65], [10.4, 2.92, 7.81], [9.72, 0.31, 8.1], [5.72, 9.39, 1.17], [10.93, 8.43, 4.02], [9.52, 6.24, 4.84], [8.98, 9.15, 9.58], [6.54, 1.05, 10.58], [6.47, 3.08, 0.94], [3.31, 5.51, 9.16], [3.23, 0.58, 0.16], [8.2, 9.82, 0.49], [10.68, 5.72, 9.42], [1.65, 6.43, 4.61], [8.49, 3.12, 3.24], [10.82, 10.01, 0.14], [1.0, 4.54, 10.64]]}}, "density": {"method": "The volume that VASP's r²SCAN+rVV10 gave after the learned potential's quench.", "known_error": "It was 4% from the measured density (root mean square) in 45 oxide glasses and dense films.", "g_per_cm3": 6.27}, "thermal_conductivity": {"method": "Calculated by the harmonic theory of Allen and Feldman, in r²SCAN+rVV10 without spin, by our plane-wave PAW DFT code. That relaxed the cell's atoms again at its volume, to 0.003 eV/Å, and found its force constants by perturbation theory, at 500 eV and Γ. They were interpolated to 4×4×4 wavevectors, with the long-ranged forces of the Born charges. A mode's diffusivity sums its couplings to the others by the heat flux, and we gave that sum's delta function a Gaussian's standard deviation of 1 meV, which is four spacings of the lower half of the modes. The modes have Bose–Einstein statistics, and the structure is frozen at every temperature. Anharmonicity, the long free paths of sound waves, any electrons' heat and a film's interfaces are left out.", "known_error": "It usually reads low, and it failed its check on films. For about 55 bulk oxide glasses at room temperature, it gave a median 0.8 of the measured value, and 0.65 to 1.1 for eight in ten. About a quarter of those were measured as diffusivities, which we multiplied by our own heat capacities. For 19 oxide and nitride films the median was 0.8 too, but that range was 0.5 to 1.6, and it predicted the changes between one laboratory's films no better than assuming none. In–Zn and In–Ga–Zn oxides read 0.45 to 0.75, and no oxide of Hf or Zr could be checked. Other temperatures are nearly unchecked, and the cold values can be much lower still, as Si₃N₄'s was at 100 K.", "at_300_k_w_per_m_k": 0.689, "along_x_y_and_z_at_300_k_w_per_m_k": [0.691, 0.664, 0.712], "by_temperature_w_per_m_k": {"100 K": 0.354, "150 K": 0.481, "200 K": 0.575, "250 K": 0.642, "300 K": 0.689, "400 K": 0.747, "500 K": 0.78, "600 K": 0.799}}, "dielectric_response": {"method": "Perturbation theory in r²SCAN+rVV10 by our DFT code, on a shifted 2×2×2 mesh, with the ions' part from the harmonic modes at Γ. One soft mode can dominate that part in a cell.", "known_error": "These weren't themselves checked against measurements. In 356 oxide cells both constants were a median 2% above those of a method in VASP, whose static constant erred by about 25% against measured oxides. That one was 1.6 to 1.8 times too high for five of nine films with much La or Zr, and only 0.4 to 0.6 of the four highest measured constants, those of Nb₂O₅, SrTa₂O₆, LaLuO₃ and a bismuth borate.", "electronic_dielectric_constant": 4.89, "static_dielectric_constant": 21.7, "mean_born_charges_e": {"Al": 2.55, "Hf": 4.11, "La": 4.09, "N": -3.0, "O": -2.58}}, "run_times": ["r²SCAN+rVV10 relaxation, perturbation theory with a field and Allen–Feldman sums in our DFT code (100 atoms): 991 s on 16 vCPUs (AMD EPYC)."]}